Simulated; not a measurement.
{"formula": "CaAgTaS4", "space_group": "Cmcm", "property": "spin–orbit splittings at the band edges", "method": {"name": "r²SCAN with spin–orbit coupling", "program": "dft", "known_error": "In our tests on 11 semiconductors with no atom heavier than tellurium, r²SCAN's split-off energies were typically 5% under the measured ones (in Carrier and Wei, arXiv:cond-mat/0403409), while its gaps are usually too narrow, and its spin splittings have had only one test against measurement (Sakano et al., arXiv:1205.3005)."}, "notes": ["The bands, and so the gap, were made self-consistent with spin–orbit coupling, with no atom moved.", "The crystal has an inversion, which with time reversal keeps every level twofold, so no band's spins are split.", "Coordinates of k are in the reciprocal axes of the conventional cell.", "The remaining notes are on the crystal's structure and ground state.", "r²SCAN+rVV10 puts Cu's and Ag's filled d levels too high, so such a compound's gap is typically 0.6 to 1.1 eV too narrow, and can close."], "values": {"r²SCAN_gap_without_the_coupling_eV": 2.1, "r²SCAN_gap_with_the_coupling_eV": 2.1, "valence_top_at": "Γ", "conduction_bottom_at": "near k = (0, 0.42, 0)", "valence_spin_splitting_meV": 0, "valence_spin_splitting_coefficient_α_eV_Å": 0, "conduction_spin_splitting_meV": 0, "conduction_spin_splitting_coefficient_α_eV_Å": 0}, "structure": {"cell": {"a": 7.614, "b": 11.289, "c": 8.081}, "sites": [["Ag", "4c", 0, 0.3631, 0.25], ["Ca", "4a", 0, 0, 0], ["Ta", "4c", 0, 0.6385, 0.25], ["S", "8f", 0, 0.2487, 0.521], ["S", "8g", 0.2473, 0.5191, 0.25]], "relaxed_in": "r²SCAN+rVV10", "starting_structure": "a calculated one from the Alexandria database"}, "ground_state": {"method": "r²SCAN+rVV10", "program": "dft", "energy_above_hull_meV_per_atom": 78, "magnetic_order": "none"}, "notes_on_the_results": {"notes": ["Without the coupling, neither edge is a threefold level that lies clear of the other bands, so no split-off energy is given."]}, "run_times": {"this_property": ["r²SCAN single point, 2 runs (14 atoms): 10 s (36 k-points) and 17 s (128 k-points) on 4 vCPUs (AMD EPYC).", "r²SCAN single point with band energies (14 atoms, 36 k-points, bands at 52 k-points): 11 s on 16 vCPUs (AMD EPYC).", "r²SCAN single point with band energies, 2 runs (14 atoms, 36 k-points): 15 s (bands at 10 k-points) and 17 s (bands at 18 k-points) on 4 vCPUs (AMD EPYC).", "r²SCAN+SOC single point with band energies (14 atoms, 36 k-points, with a search for the band edges over many further k-points): 15 s on 16 vCPUs (AMD EPYC).", "Together these used 11 vCPU-minutes."]}}